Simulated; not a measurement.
{"formula": "Ca2PtGa", "space_group": "R3m", "property": "optical response and colour of a metal", "method": {"name": "r²SCAN+rVV10", "program": "dft", "known_error": "In our tests on 21 metals, its reflectance near 633 nm missed the measured one by 4 percentage points in the median, but by 19 to 28 in copper, TiN and AuAl₂, and in an earlier test by 38 in VN."}, "notes": ["The spectrum is that of independent particles, without local fields or spin–orbit coupling. The free electrons' damping isn't calculated, but taken as 0.1 eV. The transitions between bands are smeared by 0.1 eV, and their lifetimes, which would smooth peaks and dips, are left out.", "A reflectance is a flat surface's at normal incidence, and the colour is that of its mirror reflection in daylight. They and ε are means over polarisations. The film is free-standing and has that mean ε, and the sunlight is AM1.5G. The sphere is far smaller than the wavelength, and a value for a range is a mean over photon energy.", "Local fields would change ε most for light polarised perpendicular to its layers.", "The lowest plasmon is taken as the first energy at which ε₁ rises through zero with an ε₂ under 2, or under 5 if that zero is sharp. The strongest peak of energy loss can lie far higher. Over 8 eV ε₁ often grazes zero, so the plasmon can be many eV wide, and another zero could have counted. Its energy hasn't been tested against measurement."], "structure": {"cell": {"a": 4.325, "c": 21.119}, "sites": [["Ca", "3a", 0, 0, 0], ["Ca", "3a", 0, 0, 0.1719], ["Pt", "3a", 0, 0, 0.4188], ["Ga", "3a", 0, 0, 0.7529]], "relaxed_in": "r²SCAN+rVV10", "starting_structure": "a guess, made by putting other elements into a known structure and scaling its cell"}, "values": {"unscreened_plasma_energy_of_free_electrons_eV": 4.47, "least_unscreened_plasma_energy_over_polarisations_eV": 4.22, "polarisation_of_plasmon_and_onset": "none, as they are those of the mean ε", "lowest_plasmon_eV": 8.35, "interband_onset_eV": null, "reflectance_percent": {"450 nm": 40, "550 nm": 55, "633 nm": 65, "650 nm": 67}, "permittivity_at_633_nm": {"ε1": -7.0, "ε2": 7.0}, "interband_ε2": {"0.5 eV": 91, "0.75 eV": 25, "1 eV": 11, "1.25 eV": 9.9, "1.5 eV": 8.2, "2 eV": 6.5, "3 eV": 3.5, "5 eV": 4.4}, "plasmonic_quality_−ε1/ε2_at_633_nm": 0.99, "colour_CIELAB": {"L*": 79, "a*": 2, "b*": 16, "C*": 16}, "sunlight_absorbed_by_an_opaque_piece_percent": 34, "daylight_through_a_10_nm_film_percent": 53, "width_of_hyperbolic_range_eV": 0.0, "absorption_of_a_small_sphere_in_water_um2_per_um3": {"400 to 700 nm": 44, "700 to 1350 nm": 8.7}, "mean_interband_ε2_from_800_to_2500_nm": 21}, "ground_state": {"method": "r²SCAN+rVV10", "program": "dft", "energy_above_hull_meV_per_atom": 100, "magnetic_order": "none"}, "notes_on_the_results": {"notes": ["The free electrons' plasma energy is 4.47 eV (4.6 across c and 4.2 along c). The mean ε₁ first rises through zero at 3.33 eV, but with an ε₂ of 3.9 that is too damped to count as a plasmon. With such a loss a zero counts only if its width is under a fifth of its energy, and this one's width is more than that energy. The lowest zero that is sharp, or has little loss, is the plasmon at 8.35 eV. By axis, the lowest plasmons are: none under 8 eV (a zero at 4.15 eV is too damped) across c and 2.42 eV along c.", "Up to 8 eV, the mean ε₂ of the transitions between bands has a local peak of 4.8 at 4.8 eV. It is already over 1 at 0.3 eV, the lowest energy that is looked at, so no onset is given. A clear window, in which it stays under 1 just above the plasmon, is looked for only where the plasmon lies under 5 eV.", "Between 0.5 and 5 eV, a small sphere of it in water absorbs with its most prominent peak at 3.04 eV, where its cross-section for each volume is 69 μm² per μm³ and ε is −2.7 + 3.4i for the polarisation that absorbs most. The sphere's plasmon needs ε₁ near −3.5 and a small ε₂.", "From 2.42 eV to 4.15 eV, ε₁ is negative for one polarisation and positive for another, and that is the widest of several such stretches. But to count as hyperbolic it has to be larger in size than ε₂ in both, and no such range is 0.05 eV wide. Within that stretch it comes nearest at 2.64 eV, where ε is −3.9 + 4.6i across c and 1.9 + 2.3i along c."]}, "run_times": {"this_property": ["r²SCAN+rVV10 single point with independent-particle optics (4 atoms, 500 k-points, 74 bands, k·p interpolation between the k-points): 33 s on 4 vCPUs (AMD EPYC)."]}}